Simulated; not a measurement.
{"series": "Loss of py from MCl4(py) as a neutral molecule, in the gas", "what_changes": "the central atom, M", "about": "These values are gathered from the members' own records, and the series may have further members that aren't given here. A pair of members is compared in the methods that have both. The methods disagree on it if two put it in opposite orders, each by more than any stated margin, and it's otherwise too close to tell if one is within that margin. Signs are counted likewise. A percentage is null where the mean size is within the margin. Agreement between methods doesn't show that they're right.", "quantities": [{"quantity": "the reaction's enthalpy at 298 K, in kJ/mol", "methods_and_checks": ["Single points, in Gaussian bases, on PBE0-D3(BJ) structures, with shared vibrational and spin–orbit terms. CCSD(T) is in a triple-zeta basis, with MP2's correction to quadruple zeta. A member may never have been made. The check that follows covers only the members that are marked as within it. On 25 measured binding enthalpies of neutral ligands (mostly CO on transition metals, and amines and ethers on group 13), ωB97M-V is off by a mean of 13 kJ/mol (12%), and misses the marks that were set beforehand."], "members": [{"member": "TiCl4(py)", "ωB97M-V": 62.3, "PBE0-D3(BJ)": 63.0, "r²SCAN-D4": 60.7, "ωB97M(2)": 65.9, "CCSD(T)": 67.4}, {"member": "ZrCl4(py)", "ωB97M-V": 95.2, "PBE0-D3(BJ)": 91.5, "r²SCAN-D4": 89.2, "ωB97M(2)": 97.7, "CCSD(T)": 97.6}, {"member": "HfCl4(py)", "ωB97M-V": 97.2, "PBE0-D3(BJ)": 93.2, "r²SCAN-D4": 90.7, "ωB97M(2)": 100.8, "CCSD(T)": 98.6}, {"member": "SiCl4(py)", "note": "In the lowest form found, py is only loosely held, over 1.3 times the sum of the covalent radii from the centre.", "ωB97M-V": 13.1, "PBE0-D3(BJ)": 12.3, "r²SCAN-D4": 11.0, "ωB97M(2)": 12.6, "CCSD(T)": 12.0}, {"member": "GeCl4(py)", "ωB97M-V": 13.9, "PBE0-D3(BJ)": 15.3, "r²SCAN-D4": 15.5, "ωB97M(2)": 13.8, "CCSD(T)": 11.7}, {"member": "SnCl4(py)", "ωB97M-V": 64.0, "PBE0-D3(BJ)": 64.2, "r²SCAN-D4": 66.9, "ωB97M(2)": 65.5, "CCSD(T)": 63.7}], "agreement": {"margin": 4.0, "all methods": {"on_each_member's_sign": {"agree": 6, "disagree": 0}, "on_each_pair's_order": {"agree": 12, "disagree": 0, "too_close_to_tell": 3}}, "PBE0-D3(BJ) against ωB97M-V": {"on_each_member's_sign": {"agree": 6, "disagree": 0}, "on_each_pair's_order": {"agree": 12, "disagree": 0, "too_close_to_tell": 3}, "mean_difference": -1.03, "mean_absolute_difference_as_percent_of_the_mean_size": 3.1, "mean_absolute_difference_in_changes_between_members_as_percent_of_their_mean_size": 6.2}, "r²SCAN-D4 against ωB97M-V": {"on_each_member's_sign": {"agree": 6, "disagree": 0}, "on_each_pair's_order": {"agree": 12, "disagree": 0, "too_close_to_tell": 3}, "mean_difference": -1.95, "mean_absolute_difference_as_percent_of_the_mean_size": 6.0, "mean_absolute_difference_in_changes_between_members_as_percent_of_their_mean_size": 10.6}, "ωB97M(2) against ωB97M-V": {"on_each_member's_sign": {"agree": 6, "disagree": 0}, "on_each_pair's_order": {"agree": 12, "disagree": 0, "too_close_to_tell": 3}, "mean_difference": 1.77, "mean_absolute_difference_as_percent_of_the_mean_size": 3.4, "mean_absolute_difference_in_changes_between_members_as_percent_of_their_mean_size": 4.9}, "CCSD(T) against ωB97M-V": {"on_each_member's_sign": {"agree": 6, "disagree": 0}, "on_each_pair's_order": {"agree": 12, "disagree": 0, "too_close_to_tell": 3}, "mean_difference": 0.883, "mean_absolute_difference_as_percent_of_the_mean_size": 3.6, "mean_absolute_difference_in_changes_between_members_as_percent_of_their_mean_size": 7.3}}}, {"quantity": "the length of the bond that breaks, in Å", "methods_and_checks": ["Relaxed in PBE0-D3(BJ), in the DFT code. On 33 measured gas-phase bond lengths, PBE0-D3(BJ) is off by a mean of 0.009 Å (0.5%), and passes the marks that were set beforehand."], "members": [{"member": "TiCl4(py)", "PBE0-D3(BJ)": 2.341}, {"member": "ZrCl4(py)", "PBE0-D3(BJ)": 2.453}, {"member": "HfCl4(py)", "PBE0-D3(BJ)": 2.424}, {"member": "GeCl4(py)", "PBE0-D3(BJ)": 2.376}, {"member": "SnCl4(py)", "PBE0-D3(BJ)": 2.362}]}]}